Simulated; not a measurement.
{"formula": "Ba2Cu2O5", "space_group": "Pna2_1", "property": "effective masses", "method": {"name": "r²SCAN without spin–orbit coupling or phonons, as the bare bands' conductivity masses, averaged over each edge's carriers at 300 K", "program": "The DFT code and BoltzTraP2 26.3.1"}, "notes": ["A carrier's mass is the harmonic mean over directions.", "The distance to the next band is the least at one k-point, among the states within 0.1 eV of the edge.", "Coordinates of k are in the reciprocal axes of the conventional cell.", "The remaining notes are on the crystal's structure and ground state.", "In our tests on oxides and fluorides of Cu or Ag that is beyond divalent, the gap in r²SCAN was typically 45 to 65% narrower than HSE06's, which may itself be too wide."], "caution": "Some of these results are doubtful; see the notes after them.", "structure": {"cell": {"a": 10.596, "b": 4.125, "c": 13.91}, "sites": [["Ba", "4a", 0.0434, 0.1818, 0], ["Ba", "4a", 0.2088, 0.171, 0.3227], ["Cu", "4a", 0.0126, 0.3406, 0.708], ["Cu", "4a", 0.2346, 0.1569, 0.6188], ["O", "4a", 0.044, 0.6642, 0.331], ["O", "4a", 0.0819, 0.3274, 0.5865], ["O", "4a", 0.1255, 0.4425, 0.1624], ["O", "4a", 0.164, 0.1617, 0.7405], ["O", "4a", 0.2085, 0.672, 0.9964]], "relaxed_in": "r²SCAN", "starting_structure": "a calculated one from the Materials Project"}, "values": {"electron_mass_mₑ": 7.0, "electron_masses_by_direction_mₑ": {"along a": 2.9, "along b": 17, "along c": 38}, "electron_density_of_states_mass_mₑ": 9.5, "effective_density_of_conduction_states_at_300_K_per_cm3": 7.3e+20, "conduction_bottom_at": "near k = (0, 0, 0.17)", "distance_to_the_next_conduction_band_eV": 0.0, "hole_mass_mₑ": 12, "hole_masses_by_direction_mₑ": {"along c": 7.5, "along b": 14, "along a": 24}, "hole_density_of_states_mass_mₑ": 22, "effective_density_of_valence_states_at_300_K_per_cm3": 2.6e+21, "valence_top_at": "zone-boundary point k = (0.5, 0, 0)", "distance_to_the_next_valence_band_eV": 0.0}, "ground_state": {"method": "r²SCAN", "program": "dft", "energy_above_hull_meV_per_atom": 28, "magnetic_order": "none"}, "notes_on_the_results": {"notes": ["The valence band comes within 0.02 eV of its top at a point near k = (0, 0, 0.17) too.", "Two bands meet at the valence top.", "HSE06 puts the conduction bottom at Γ, so the electrons' masses may differ from these.", "HSE06 puts the valence top at zone-boundary point k = (0, 0.5, 0.5), so the holes' masses may differ from these.", "The gap of these bands, 1.33 eV, is well under HSE06's with spin–orbit coupling, 2.54, but HSE06 can overstate the gaps of such compounds, so either may be the nearer.", "The remaining notes are on the crystal's structure and ground state.", "Learned potentials relaxed some other structures of this formula and put them higher, and DFT didn't calculate them, so one may still be lower."], "on_the_method": {"known_error": "We have no test on bands as narrow as its electrons' and holes', whose masses depend strongly on the functional, and whose real carriers often hop as small polarons."}}, "run_times": {"this_property": ["r²SCAN single point with band energies, 6 runs (36 atoms, 20 k-points): from 34 s (bands at 24 k-points) to 3.3 min (bands at 320 k-points) on 16 vCPUs (AMD EPYC), summing to 13 min.", "r²SCAN single point with band energies (36 atoms, 20 k-points, bands at 2 k-points): 64 s on 4 vCPUs (AMD EPYC).", "BoltzTraP2, band interpolation and Boltzmann transport (36 atoms, 22 bands, 472 irreducible k-points): 12 s on 4 vCPUs (AMD EPYC).", "Together these used 3.4 vCPU-hours."]}}